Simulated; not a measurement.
{"material": "amorphous HfAl₂O₅", "defect": "Mo in place of Al", "method": "These results are calculated by density functional theory, in the hybrid HSE06 unless a key names another functional. The film is modelled by 6 periodic cells, with no surface, which were chosen from 8 for a low energy and a wide gap. First the learned potential PET-MAD-S 1.6 quenched them from the melt at about 70 K/ps, with springs to keep hot anions from pairing. r²SCAN then aged each by keeping whichever of over 100 local disturbances lowered it, and r²SCAN+rVV10 relaxed it to zero stress. Plain r²SCAN then relaxed its atoms once more. Each site is a random Al atom of a cell. The film only relaxes about the defect, and isn't melted or annealed with it, so an impurity that was there during growth may be bonded otherwise. Our plane-wave PAW DFT code relaxed each charge at fixed volume and spin, first in r²SCAN (500 eV) from distorted starts and from the neighbouring charges' structures, and then in HSE06 (450 eV) from the best of those, at the k-point (¼, ¼, ¼), with Γ too for the band edges. Spin–orbit coupling and zero-point motion are left out. Charged cells have Kumagai and Oba's correction, and vertical levels that of Gake et al., both in our own code, with the film's dielectric constants from perturbation theory in r²SCAN, at Γ in one to three of its cells. A carrier that is trapped away from the defect gets a point charge of its own, even in a neutral cell. With a distant carrier the correction is rough, and can be off by more than the error stated below.", "known_error": "In our tests, mostly on vacancies, H and main-group guests in oxides and nitrides, a site's thermodynamic level in HSE06 moved by 0.05 eV in VASP at the same structures (root mean square), by 0.2 in a cell four times as large, and by 0.2 with 60% more starts, which moved a mean of six sites by 0.1. Most hardly moved, and a few by 1 eV or more. Those starts moved HSE06's vertical levels by 0.4 eV, and formation energies in both HSE06 and r²SCAN by 0.2, apart from two sites in Si₃N₄. Where we compared them, HSE06's gaps of such cells lay from about 1.5 eV under measured ones (SiO₂ and AlN) to about 1 over (Nb₂O₅), so whether a level near an edge is in a real film's gap isn't settled.", "check_against_measurements": "In HSE06, eleven vertical levels in amorphous oxides were 0.9 eV from measured absorption, photoemission and detrapping energies (root mean square), which misses our bar of 0.6, though an absorption also has the attraction that these leave out. The error in a change was 1.2 eV, against 2.1 for predicting none. HSE06's thermodynamic levels in two silicate glasses failed against redox potentials in melts: under 80% of pairs were in order, and changes were worse than predicting none. A melt compensates each charge and these cells don't, and the errors follow the defect's charge, by about 1 eV for each unit.", "definitions": "A level is the Fermi level at which two relaxed charges are equal in energy, whatever barrier lies between them. A vertical level keeps the atoms of its first charge, and has no attraction between electron and hole. Each method's edges are its own highest filled and lowest empty levels of the same cell with nothing added. They can be tail states, and they and the film's own traps can lie on the miscoordinated atoms that a fast quench leaves. U is the level at which a charge gains an electron less that at which it loses one. It is given only at sites where every carrier is on or beside the defect, and the spin on the Mo changes in both steps with no bond between anions made or broken, so its mean needn't be the difference of the mean levels. A carrier counts as spread if under about half of it lies in a sphere of 15 atoms' volume. So small a cell can't hold a shallow, hydrogen-like state. A state with no unpaired electron is spin-restricted. Each method has its own state of each charge, which is the lowest that it found, except that one with a spread carrier has to be 0.7 eV lower to count, and one with a carrier trapped elsewhere 0.5 eV. Charges that weren't tried can be lower, as the film itself can trap further carriers. A bond is any contact within 0.45 Å of the covalent radii's sum that no third atom bridges at over 80°. But two cations, or two anions, that have two N or O neighbours in common count as bonded only if they share a filled orbital near the gap. Formation energies have the Fermi level at the method's own valence edge, and exchange atoms with bcc Mo and fcc Al. They leave out what the glass itself gained, where undoing the defect shows a gain. If the Mo held all the change, its formal valence would be the charge plus 3.", "charges_tried": ["+3", "+2", "+1", "0", "−1"], "sites": 6, "levels": [{"charges": "+3/+2", "above_valence_edge_in_hse06_ev": {"mean": 1.57, "standard_deviation": 0.38, "sites": 6}, "below_conduction_edge_in_hse06_ev": {"mean": 4.16, "standard_deviation": 0.3, "sites": 6}, "above_valence_edge_by_site_in_hse06_ev": [1.99, 1.37, 1.83, 1.52, 1.75, 0.94], "above_valence_edge_in_r2scan_ev": {"mean": 0.97, "standard_deviation": 0.34, "sites": 6}}, {"charges": "+2/+1", "above_valence_edge_in_hse06_ev": {"mean": 2.51, "standard_deviation": 0.3, "sites": 6}, "below_conduction_edge_in_hse06_ev": {"mean": 3.22, "standard_deviation": 0.24, "sites": 6}, "above_valence_edge_by_site_in_hse06_ev": [2.87, 2.34, 2.52, 2.46, 2.83, 2.07], "above_valence_edge_in_r2scan_ev": {"mean": 1.79, "standard_deviation": 0.28, "sites": 6}}, {"charges": "+1/0", "above_valence_edge_in_hse06_ev": {"mean": 3.37, "standard_deviation": 0.55, "sites": 6}, "below_conduction_edge_in_hse06_ev": {"mean": 2.36, "standard_deviation": 0.49, "sites": 6}, "above_valence_edge_by_site_in_hse06_ev": [4.11, 2.81, 3.44, 3.39, 3.82, 2.68], "above_valence_edge_in_r2scan_ev": {"mean": 2.64, "standard_deviation": 0.52, "sites": 6}}, {"charges": "0/−1", "above_valence_edge_in_hse06_ev": {"mean": 4.31, "standard_deviation": 0.29, "sites": 6}, "below_conduction_edge_in_hse06_ev": {"mean": 1.42, "standard_deviation": 0.2, "sites": 6}, "above_valence_edge_by_site_in_hse06_ev": [4.8, 4.42, 4.16, 3.94, 4.17, 4.37], "above_valence_edge_in_r2scan_ev": {"mean": 3.44, "standard_deviation": 0.26, "sites": 6}}], "vertical_levels": [{"from_charge": "+3", "to_charge": "+2", "above_valence_edge_in_hse06_ev": {"mean": 2.82, "standard_deviation": 0.37, "sites": 6}, "below_conduction_edge_in_hse06_ev": {"mean": 2.91, "standard_deviation": 0.29, "sites": 6}, "above_valence_edge_by_site_in_hse06_ev": [3.35, 2.57, 2.9, 2.78, 3.03, 2.28]}, {"from_charge": "+2", "to_charge": "+3", "above_valence_edge_in_hse06_ev": {"mean": 0.38, "standard_deviation": 0.34, "sites": 6}, "below_conduction_edge_in_hse06_ev": {"mean": 5.36, "standard_deviation": 0.24, "sites": 6}, "above_valence_edge_by_site_in_hse06_ev": [0.69, 0.33, 0.59, 0.3, 0.57, -0.23], "notes_on_hse06": ["At 1 of the 6 sites it lies within the valence band."]}, {"from_charge": "+2", "to_charge": "+1", "above_valence_edge_in_hse06_ev": {"mean": 4.0, "standard_deviation": 0.45, "sites": 6}, "below_conduction_edge_in_hse06_ev": {"mean": 1.73, "standard_deviation": 0.35, "sites": 6}, "above_valence_edge_by_site_in_hse06_ev": [4.47, 3.77, 4.43, 3.65, 4.29, 3.4]}, {"from_charge": "+1", "to_charge": "+2", "above_valence_edge_in_hse06_ev": {"mean": 1.03, "standard_deviation": 0.31, "sites": 6}, "below_conduction_edge_in_hse06_ev": {"mean": 4.7, "standard_deviation": 0.33, "sites": 6}, "above_valence_edge_by_site_in_hse06_ev": [1.22, 0.72, 1.28, 1.29, 1.08, 0.58]}, {"from_charge": "+1", "to_charge": "0", "above_valence_edge_in_hse06_ev": {"mean": 4.81, "standard_deviation": 0.48, "sites": 6}, "below_conduction_edge_in_hse06_ev": {"mean": 0.92, "standard_deviation": 0.45, "sites": 6}, "above_valence_edge_by_site_in_hse06_ev": [5.35, 4.21, 4.84, 4.73, 5.37, 4.36]}, {"from_charge": "0", "to_charge": "+1", "above_valence_edge_in_hse06_ev": {"mean": 1.91, "standard_deviation": 0.54, "sites": 6}, "below_conduction_edge_in_hse06_ev": {"mean": 3.82, "standard_deviation": 0.47, "sites": 6}, "above_valence_edge_by_site_in_hse06_ev": [2.69, 1.52, 1.77, 2.06, 2.24, 1.16]}, {"from_charge": "0", "to_charge": "−1", "above_valence_edge_in_hse06_ev": {"mean": 5.75, "standard_deviation": 0.27, "sites": 6}, "below_conduction_edge_in_hse06_ev": {"mean": -0.02, "standard_deviation": 0.18, "sites": 6}, "above_valence_edge_by_site_in_hse06_ev": [6.19, 5.85, 5.42, 5.58, 5.85, 5.6], "notes_on_hse06": ["At 4 of the 6 sites it lies within the conduction band."]}, {"from_charge": "−1", "to_charge": "0", "above_valence_edge_in_hse06_ev": {"mean": 2.98, "standard_deviation": 0.27, "sites": 6}, "below_conduction_edge_in_hse06_ev": {"mean": 2.75, "standard_deviation": 0.22, "sites": 6}, "above_valence_edge_by_site_in_hse06_ev": [3.41, 3.12, 2.93, 2.85, 2.6, 2.98]}], "u_by_charge_in_hse06_ev": {"+2": {"mean": 0.95, "standard_deviation": 0.16, "sites": 6}, "+1": {"mean": 0.86, "standard_deviation": 0.28, "sites": 6}, "0": {"mean": 0.94, "standard_deviation": 0.57, "sites": 6}}, "states_in_hse06": [{"charge": "+3", "sites_where_it_is_the_lowest_of_the_charges_tried_somewhere_in_the_gap": 6, "sites_by_unpaired_electrons": {"0": 6}, "bonds_of_the_added_Mo": {"O": {"mean_number": 5.7, "mean_length_angstrom": 1.9}}, "formation_energy_in_r2scan_ev": {"mean": 0.11, "standard_deviation": 0.96, "sites": 6}}, {"charge": "+2", "sites_by_where_its_carriers_lie": {"on or beside the defect": 6}, "sites_where_it_is_the_lowest_of_the_charges_tried_somewhere_in_the_gap": 6, "sites_by_unpaired_electrons": {"1": 6}, "sites_by_element_with_most_spin": {"Mo": 6}, "spin_on_the_added_Mo_where_the_state_has_unpaired_electrons": {"mean": 0.78, "standard_deviation": 0.02, "sites": 6}, "bonds_of_the_added_Mo": {"O": {"mean_number": 5.7, "mean_length_angstrom": 1.96}}, "formation_energy_in_r2scan_ev": {"mean": 1.08, "standard_deviation": 0.66, "sites": 6}}, {"charge": "+1", "sites_by_where_its_carriers_lie": {"on or beside the defect": 6}, "sites_where_it_is_the_lowest_of_the_charges_tried_somewhere_in_the_gap": 6, "sites_by_unpaired_electrons": {"2": 6}, "sites_by_element_with_most_spin": {"Mo": 6}, "spin_on_the_added_Mo_where_the_state_has_unpaired_electrons": {"mean": 1.54, "standard_deviation": 0.05, "sites": 6}, "bonds_of_the_added_Mo": {"O": {"mean_number": 5.5, "mean_length_angstrom": 2.01}}, "formation_energy_in_r2scan_ev": {"mean": 2.87, "standard_deviation": 0.44, "sites": 6}}, {"charge": "0", "sites_by_where_its_carriers_lie": {"on or beside the defect": 6}, "sites_where_it_is_the_lowest_of_the_charges_tried_somewhere_in_the_gap": 6, "sites_by_unpaired_electrons": {"3": 6}, "sites_by_element_with_most_spin": {"Mo": 6}, "spin_on_the_added_Mo_where_the_state_has_unpaired_electrons": {"mean": 2.31, "standard_deviation": 0.07, "sites": 6}, "bonds_of_the_added_Mo": {"O": {"mean_number": 5.7, "mean_length_angstrom": 2.1}}, "formation_energy_in_r2scan_ev": {"mean": 5.51, "standard_deviation": 0.47, "sites": 6}}, {"charge": "−1", "sites_by_where_its_carriers_lie": {"on or beside the defect": 6}, "sites_where_it_is_the_lowest_of_the_charges_tried_somewhere_in_the_gap": 6, "sites_by_unpaired_electrons": {"2": 4, "0": 1, "4": 1}, "sites_by_element_with_most_spin": {"Mo": 5}, "spin_on_the_added_Mo_where_the_state_has_unpaired_electrons": {"mean": 1.86, "standard_deviation": 0.59, "sites": 5}, "bonds_of_the_added_Mo": {"O": {"mean_number": 5.5, "mean_length_angstrom": 2.13}, "Hf": {"mean_number": 0.2, "mean_length_angstrom": 2.64}}, "formation_energy_in_r2scan_ev": {"mean": 8.94, "standard_deviation": 0.52, "sites": 6}}], "film": {"cells": 6, "atoms_in_a_cell": {"Al": 28, "Hf": 14, "O": 70}, "atoms_of_all_its_cells_by_number_of_bonds_in_r2scan": {"Al": {"4": 67, "5": 84, "6": 17}, "Hf": {"5": 4, "6": 35, "7": 39, "8": 6}, "O": {"2": 12, "3": 315, "4": 93}}, "density_in_r2scan_rvv10_g_per_cm3": 5.79, "static_dielectric_constant_in_r2scan": 13.41, "electronic_dielectric_constant_in_r2scan": 3.41, "gap_in_hse06_ev": 5.73, "gap_in_r2scan_ev": 4.59, "cells_found_to_trap_one_hole_stably_with_nothing_added_in_hse06": "6 of 6", "level_of_that_hole_above_valence_edge_in_hse06_ev": {"mean": 0.83, "standard_deviation": 0.22, "sites": 6}, "cells_found_to_trap_one_electron_stably_with_nothing_added_in_hse06": "6 of 6", "level_of_that_electron_above_valence_edge_in_hse06_ev": {"mean": 5.22, "standard_deviation": 0.3, "sites": 6}}, "run_times": ["a batch of r²SCAN relaxations in our DFT code, 136 runs (112 atoms): 14 to 766 s each on 16 vCPUs (AMD EPYC, Intel Xeon).", "a batch of r²SCAN single points in our DFT code, 6 runs (112 atoms): 10 to 14 s each on 16 vCPUs (AMD EPYC).", "a batch of HSE06 relaxations in our DFT code, 45 runs (112 atoms): 107 to 1,445 s each on 16 vCPUs (AMD EPYC, Intel Xeon).", "a batch of HSE06 single points in our DFT code, 12 runs (112 atoms): 27 to 2,124 s each on 16 vCPUs (AMD EPYC)."]}